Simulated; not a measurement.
{"property": "core-level binding energies and their shifts (XPS)", "surface": "bare Ru(0001)", "series": ["Core levels after adsorption of compounds of Hf on bare Ru(0001), changing the ligands", "Core levels after adsorption of HfCp2Me2 on the close-packed faces of bare metals, changing the metal", "Core levels after adsorption of HfCp2Me2 on the metals, nitrides and oxides that meet in selective deposition, changing the surface", "Core levels after adsorption of HfCp2Me2 on Ru(0001), changing how the surface is ended"], "slab": "The slab was cut from the bulk crystal, with 4 atomic layers. The lowest 2 are held at the bulk's places. Here its cell has 64 Ru, Hf, 12 C and 16 H in all, on 1.01 nm², which makes 0.99 of the added species per nm².", "definition": "A binding energy is the energy that takes one electron out of that atom's core shell, with the other electrons relaxed and the nuclei held, as in the main line of an X-ray photoelectron spectrum (XPS). It counts from the Fermi level. For a shift from a gas, the clean face's work function is added. A shift is this line less the other, so that a positive one is a higher binding energy. Its initial-state part is the change in the depth of the shell's Kohn–Sham level without a hole, and its final-state part is the rest, which is negative where the hole is better screened. Satellites, multiplets and vibrations are left out.", "method": "Plane-wave PAW DFT in VASP 6.6.1, in r²SCAN, RPBE and PBEsol, all on that one structure, with a cutoff of 450 eV, real-space projectors, Gaussian smearing of 0.15 eV, a shifted 3×3 mesh, and the Coulomb kernel cut off across the vacuum. The PAW files are Ru, Hf_sv_GW, C and H. Each energy is the difference of two self-consistent total energies, with and without the hole (ΔSCF). The hole is spherical and has no spin, and the rest of the core is frozen. The runs have no spin. The electron goes to the Fermi level. Our own classical correction, for a charge and its mirror image with the calculated dipole, takes out the repulsion of the hole's periodic images. Charges are Bader's, from critic2, and count the hole's own. They're only a rough guide to a shift, since a hole makes its atom's basin swell, and the border between two atoms of one element moves easily. So a species' gain of Bader electrons overstates what the hole draws from the slab, most of all where its atom is bonded to the surface. A bond here is a distance within about 0.4 Å of the sum of two covalent radii.", "scale": "The calculation gives only differences, so each functional is made to match one measured line of each element, which no shift depends on: Hf 4f7/2 at 14.2 eV from the Fermi level in hafnium (as given by the X-Ray Data Booklet); C 1s at 290.84 eV in CH4 gas (as given by Wang and Chong, 2025); Ru 3d5/2 at 280 eV from the Fermi level in ruthenium (as given by the X-Ray Data Booklet).", "known_errors": "Our lab check was on faces of metals, clean and with atoms or small molecules. r²SCAN missed 19 measured shifts of the substrate's own top atoms by 0.07 eV on average, or 20% of their mean size (RPBE by 0.06 eV and PBEsol by 0.06 eV), and by 0.1 at most, and had the right sign in 15 of the 15 of 0.2 eV or more. It missed 34 binding energies by 0.20 eV on average, or 0.05% (RPBE by 0.26 eV and PBEsol by 0.27 eV), and by 0.7 at most. In a change of those from one species or surface to another it missed by 0.29 eV, or 23% of the changes' mean size. That met our own marks. It had no case like this one, with such a species on this sort of substrate, so these values' errors may be larger. A transition metal's own line in a compound is less sure: r²SCAN missed 6 measured shifts of Ti, Cr, Fe and Co between gases by 0.45 eV on average, or 18% (HSE06 by 0.30 eV). The scale of Hf is set in a metallic crystal, and carries over to other materials less well. On such scales r²SCAN's binding energies of gases were off from measurements by -0.1 to +0.1 eV for Sn, -1.2 to -0.3 eV for Ti, -1.1 to -0.3 eV for Cr, +0.3 to +0.4 eV for Fe and +0.2 to +0.9 eV for Co (at most 0.3%), and no other element was tested. A distance between such a line and another element's has that error too, and shifts between like compounds should be surer. On the molecules by which we chose the PAW files, r²SCAN's shifts differed on average from those of all-electron PySCF, whose whole core relaxes, by 0.04 eV for Hf (2%; 3 molecules; 0.25 eV in the final-state part alone), 0.05 eV for C (1%; 10 molecules; 0.03 eV in the final-state part alone) and 0.34 eV for Ru (5%; 3 molecules; 0.07 eV in the final-state part alone). In tests on Al, Cu or Ru, a line moved by 0.02 eV on average and 0.07 at most with the holes twice as far apart, at the same coverage (6 holes, in PBEsol); by 0.01 eV on average and 0.02 at most with a finer k-mesh (6 holes, in PBEsol); by 0.04 eV on average and 0.14 at most with a cutoff of 600 eV and exact projectors (6 holes, in r²SCAN). At the top of a tall species the holes' distance moved one by 0.11 eV. No thicker slab of a metal was tested. No shift of a surface species from a free molecule was checked against measurements, and such a one also has the error of the face's vacuum level. The lines are for this coverage, and include the field of the species in the other cells. In three PBEsol tests outside metals, a quarter of the coverage moved a line by 0.14 to 0.37 eV, or 14 to 27% of the species' change to the vacuum level. A line also depends on its structure: bonds 0.02 Å shorter moved one molecule's Hf 4f by 0.22 eV.", "doubts_on_the_structure": ["It counts as whole, but has 5 Hf–C bonds stretched by over 18%, and so has gone part of the way to a reaction."], "not_calculated": "The lines of 1 further sort of atom in or beside the species.", "substrate": {"about": "Its own lines are of a hole in a supercell of 96 atoms of the bulk crystal, at the slab's calculated lattice. The scales' crystals have lattices of their own, so even a pure metal's line can differ a little from the one that sets its scale.", "binding_energy_eV": {"Ru 3d5/2": {"r²SCAN": 279.99, "RPBE": 280.0, "PBEsol": 279.99}}, "clean_face's_work_function_eV": {"r²SCAN": 5.05, "RPBE": 4.87, "PBEsol": 5.17}, "work_function_with_the_species_in_r²SCAN_eV": 3.22}, "lines": [{"line": "Hf 4f7/2", "atom": "Hf1", "which_is": "Hf in HfCp2Me2, bonded to H and 8 C, and to 4 Ru of the surface", "atoms_like_it_with_itself": 1, "bond_lengths_ang": {"H": [2.17], "C": "2.43 to 2.76", "surface Ru": [2.6, 2.61, 3.11, 3.35]}, "height_over_the_clean_face's_outermost_heavy_atom_ang": 2.3, "binding_energy_eV": {"r²SCAN": 15.38, "RPBE": 15.28, "PBEsol": 15.2}, "shifts": [{"from": "free HfCp2Me2's Hf bonded to 12 C", "eV": {"r²SCAN": -0.53, "RPBE": -0.64, "PBEsol": -0.41}, "initial-state_part_in_r²SCAN_eV": 2.13, "final-state_part_in_r²SCAN_eV": -2.66}], "in_r²SCAN": {"bader_charge_without_and_with_the_hole_e": [1.85, 1.51], "species'_gain_of_bader_electrons_with_the_hole": 1.15, "correction_for_the_hole's_images_already_included_eV": 0.0}}, {"line": "C 1s", "atom": "C2", "which_is": "C in HfCp2Me2, bonded to 3 H and Hf, and to 3 Ru of the surface", "atoms_like_it_with_itself": 1, "bond_lengths_ang": {"H": [1.11, 1.16, 1.16], "Hf": [2.76], "surface Ru": [2.16, 2.33, 2.34]}, "height_over_the_clean_face's_outermost_heavy_atom_ang": 1.7, "binding_energy_eV": {"r²SCAN": 284.88, "RPBE": 284.9, "PBEsol": 284.97}, "shifts": [{"from": "free HfCp2Me2's C bonded to 3 H and Hf", "eV": {"r²SCAN": 1.5, "RPBE": 1.36, "PBEsol": 1.59}, "initial-state_part_in_r²SCAN_eV": 4.38, "final-state_part_in_r²SCAN_eV": -2.88}], "in_r²SCAN": {"bader_charge_without_and_with_the_hole_e": [-0.43, -1.13], "species'_gain_of_bader_electrons_with_the_hole": 0.82, "correction_for_the_hole's_images_already_included_eV": 0.0}}, {"line": "C 1s", "atom": "C3", "which_is": "C in HfCp2Me2, bonded to H and 2 C, and to 3 Ru of the surface", "atoms_like_it_with_itself": 1, "bond_lengths_ang": {"H": [1.17], "C": [1.46, 1.46], "surface Ru": [2.2, 2.45, 2.5]}, "height_over_the_clean_face's_outermost_heavy_atom_ang": 1.8, "binding_energy_eV": {"r²SCAN": 284.88, "RPBE": 284.89, "PBEsol": 285.0}, "shifts": [{"from": "free HfCp2Me2's C bonded to H, 2 C and Hf", "eV": {"r²SCAN": -0.21, "RPBE": -0.3, "PBEsol": -0.05}, "initial-state_part_in_r²SCAN_eV": 2.47, "final-state_part_in_r²SCAN_eV": -2.68}], "in_r²SCAN": {"bader_charge_without_and_with_the_hole_e": [-0.2, -1.15], "species'_gain_of_bader_electrons_with_the_hole": 0.86, "correction_for_the_hole's_images_already_included_eV": 0.0}}, {"line": "C 1s", "atom": "C4", "which_is": "C in HfCp2Me2, bonded to 3 H and Hf, and to 2 Ru of the surface", "atoms_like_it_with_itself": 1, "bond_lengths_ang": {"H": [1.11, 1.13, 1.15], "Hf": [2.57], "surface Ru": [2.17, 2.45]}, "height_over_the_clean_face's_outermost_heavy_atom_ang": 1.9, "binding_energy_eV": {"r²SCAN": 284.71, "RPBE": 284.72, "PBEsol": 284.77}, "shifts": [{"from": "free HfCp2Me2's C bonded to 3 H and Hf", "eV": {"r²SCAN": 1.33, "RPBE": 1.17, "PBEsol": 1.38}, "initial-state_part_in_r²SCAN_eV": 4.07, "final-state_part_in_r²SCAN_eV": -2.74}], "in_r²SCAN": {"bader_charge_without_and_with_the_hole_e": [-0.38, -1.13], "species'_gain_of_bader_electrons_with_the_hole": 0.79, "correction_for_the_hole's_images_already_included_eV": 0.0}}, {"line": "C 1s", "atom": "C5", "which_is": "C in HfCp2Me2, bonded to H and 2 C, and to Ru of the surface", "atoms_like_it_with_itself": 2, "bond_lengths_ang": {"H": [1.08], "C": [1.4, 1.46], "surface Ru": [2.44]}, "height_over_the_clean_face's_outermost_heavy_atom_ang": 2.4, "binding_energy_eV": {"r²SCAN": 284.1, "RPBE": 284.08, "PBEsol": 284.18}, "shifts": [{"from": "free HfCp2Me2's C bonded to H, 2 C and Hf", "eV": {"r²SCAN": -1.0, "RPBE": -1.1, "PBEsol": -0.87}, "initial-state_part_in_r²SCAN_eV": 1.51, "final-state_part_in_r²SCAN_eV": -2.51}], "in_r²SCAN": {"bader_charge_without_and_with_the_hole_e": [-0.18, -1.23], "species'_gain_of_bader_electrons_with_the_hole": 0.81, "range_of_the_like_atoms'_initial-state_shifts_from_this_one_eV": [0.0, 0.23], "correction_for_the_hole's_images_already_included_eV": 0.0}}, {"line": "C 1s", "atom": "C6", "which_is": "C in HfCp2Me2, bonded to H, 2 C and Hf", "atoms_like_it_with_itself": 6, "bond_lengths_ang": {"H": [1.08], "C": [1.41, 1.42], "Hf": [2.53]}, "height_over_the_clean_face's_outermost_heavy_atom_ang": 3.4, "binding_energy_eV": {"r²SCAN": 284.56, "RPBE": 284.5, "PBEsol": 284.55}, "shifts": [{"from": "free HfCp2Me2's C bonded to H, 2 C and Hf", "eV": {"r²SCAN": -0.54, "RPBE": -0.69, "PBEsol": -0.51}, "initial-state_part_in_r²SCAN_eV": 1.67, "final-state_part_in_r²SCAN_eV": -2.21}], "in_r²SCAN": {"bader_charge_without_and_with_the_hole_e": [-0.19, -1.29], "species'_gain_of_bader_electrons_with_the_hole": 0.79, "range_of_the_like_atoms'_initial-state_shifts_from_this_one_eV": [-0.13, 0.22], "correction_for_the_hole's_images_already_included_eV": -0.02}}, {"line": "C 1s", "atom": "C7", "which_is": "C in HfCp2Me2, bonded to H and 2 C", "atoms_like_it_with_itself": 1, "bond_lengths_ang": {"H": [1.08], "C": [1.4, 1.41]}, "height_over_the_clean_face's_outermost_heavy_atom_ang": 3.4, "binding_energy_eV": {"r²SCAN": 284.2, "RPBE": 284.14, "PBEsol": 284.24}, "shifts": [{"from": "free HfCp2Me2's C bonded to H, 2 C and Hf", "eV": {"r²SCAN": -0.9, "RPBE": -1.05, "PBEsol": -0.81}, "initial-state_part_in_r²SCAN_eV": 1.88, "final-state_part_in_r²SCAN_eV": -2.78}], "in_r²SCAN": {"bader_charge_without_and_with_the_hole_e": [-0.08, -1.25], "species'_gain_of_bader_electrons_with_the_hole": 0.89, "correction_for_the_hole's_images_already_included_eV": 0.0}}, {"line": "Ru 3d5/2", "atom": "Ru8", "which_is": "surface Ru bonded to 9 Ru, and to 2 C and Hf of the species", "atoms_like_it_with_itself": 1, "bond_lengths_ang": {"Ru": "2.62 to 2.77", "species C": [2.33, 2.45], "species Hf": [3.35]}, "height_over_the_clean_face's_outermost_heavy_atom_ang": 0.1, "binding_energy_eV": {"r²SCAN": 279.73, "RPBE": 279.75, "PBEsol": 279.77}, "shifts": [{"from": "the substrate's own line", "eV": {"r²SCAN": -0.27, "RPBE": -0.24, "PBEsol": -0.22}, "initial-state_part_in_r²SCAN_eV": -0.22, "final-state_part_in_r²SCAN_eV": -0.05}], "in_r²SCAN": {"bader_charge_without_and_with_the_hole_e": [0.08, -0.21], "correction_for_the_hole's_images_already_included_eV": 0.0}}, {"line": "Ru 3d5/2", "atom": "Ru9", "which_is": "surface Ru bonded to H and 9 Ru, and to C of the species", "atoms_like_it_with_itself": 4, "bond_lengths_ang": {"H": [1.92], "Ru": "2.58 to 2.74", "species C": [2.34]}, "height_over_the_clean_face's_outermost_heavy_atom_ang": 0.0, "binding_energy_eV": {"r²SCAN": 279.74, "RPBE": 279.75, "PBEsol": 279.77}, "shifts": [{"from": "the substrate's own line", "eV": {"r²SCAN": -0.26, "RPBE": -0.25, "PBEsol": -0.23}, "initial-state_part_in_r²SCAN_eV": -0.22, "final-state_part_in_r²SCAN_eV": -0.04}], "in_r²SCAN": {"bader_charge_without_and_with_the_hole_e": [0.03, -0.25], "range_of_the_like_atoms'_initial-state_shifts_from_this_one_eV": [-0.02, 0.06], "correction_for_the_hole's_images_already_included_eV": 0.0}}, {"line": "Ru 3d5/2", "atom": "Ru10", "which_is": "surface Ru bonded to 9 Ru, and to 2 C of the species", "atoms_like_it_with_itself": 1, "bond_lengths_ang": {"Ru": "2.59 to 2.73", "species C": [2.44, 2.5]}, "height_over_the_clean_face's_outermost_heavy_atom_ang": 0.0, "binding_energy_eV": {"r²SCAN": 279.76, "RPBE": 279.78, "PBEsol": 279.81}, "shifts": [{"from": "the substrate's own line", "eV": {"r²SCAN": -0.23, "RPBE": -0.21, "PBEsol": -0.18}, "initial-state_part_in_r²SCAN_eV": -0.18, "final-state_part_in_r²SCAN_eV": -0.05}], "in_r²SCAN": {"bader_charge_without_and_with_the_hole_e": [0.09, -0.2], "correction_for_the_hole's_images_already_included_eV": 0.0}}, {"line": "Ru 3d5/2", "atom": "Ru11", "which_is": "surface Ru bonded to 9 Ru, and to C and Hf of the species", "atoms_like_it_with_itself": 2, "bond_lengths_ang": {"Ru": "2.64 to 2.85", "species C": [2.16], "species Hf": [2.6]}, "height_over_the_clean_face's_outermost_heavy_atom_ang": 0.1, "binding_energy_eV": {"r²SCAN": 279.7, "RPBE": 279.71, "PBEsol": 279.71}, "shifts": [{"from": "the substrate's own line", "eV": {"r²SCAN": -0.3, "RPBE": -0.29, "PBEsol": -0.29}, "initial-state_part_in_r²SCAN_eV": -0.37, "final-state_part_in_r²SCAN_eV": 0.07}], "in_r²SCAN": {"bader_charge_without_and_with_the_hole_e": [-0.14, -0.4], "range_of_the_like_atoms'_initial-state_shifts_from_this_one_eV": [0.0, 0.14], "correction_for_the_hole's_images_already_included_eV": 0.0}}], "agreement_of_the_functionals": {"shifts_whose_sign_they_agree_on": 10, "shifts_whose_sign_they_disagree_on": 0, "other_shifts_within_0.1_eV_of_zero_in_one_or_more": 1, "their_mean_span": "0.15 eV, or 24% of the shifts' mean size"}, "clean_face's_top_atoms'_binding_energies_in_r²SCAN_eV": ["Ru bonded to 9 Ru, 0.0 Å deep: 279.65", "Ru bonded to 12 Ru, 2.0 Å deep: 280.16"], "structure": {"about": "In Å, with z along the outward normal. The atoms with lines are numbered, and the rest of the species and the slab's nearest atoms follow.", "cell_ang": [[10.788, 0.0, 0.0], [-5.394, 9.343, 0.0], [0.0, 0.0, 22.0]], "atoms": ["Hf1 0.00 0.00 0.00", "C2 -2.65 0.53 -0.55", "C3 -1.36 -3.64 -0.44", "C4 2.33 -1.04 -0.35", "C5 -2.51 -2.98 0.17", "C6 1.49 1.73 1.10", "C7 -2.02 -2.07 1.12", "Ru8 -0.01 -2.55 -2.17", "Ru9 -2.73 2.15 -2.24", "Ru10 -2.73 -2.55 -2.22", "Ru11 -1.41 -0.16 -2.17", "C -0.74 1.87 1.60", "C -0.18 0.88 2.43", "C 1.20 0.80 2.13", "C 0.28 2.39 0.77", "H -1.77 2.20 1.60", "H -0.70 0.30 3.17", "H 1.92 0.14 2.60", "H 2.46 1.91 0.65", "H 0.18 3.21 0.07", "C -0.61 -2.07 1.12", "C -0.17 -3.02 0.11", "H -0.02 -1.81 1.99", "H -2.64 -1.50 1.81", "H -3.52 -3.35 0.16", "H -1.37 -4.82 -0.40", "H 0.77 -3.55 0.21", "H 3.22 -0.48 -0.02", "H 2.67 -2.14 -0.36", "H 1.75 -1.14 0.61", "H -3.68 0.00 -0.40", "H -2.31 0.32 0.49", "H -2.89 1.65 -0.39", "Ru -1.36 -4.90 -2.24", "Ru -4.05 -0.21 -2.25", "Ru 2.69 -2.54 -2.25", "Ru 1.44 -0.24 -2.16", "Ru 4.06 -0.17 -2.29", "Ru 0.02 2.18 -2.22", "Ru -4.06 2.93 -4.31", "Ru -1.35 2.91 -4.29", "Ru -4.06 -1.76 -4.30", "Ru -2.71 -4.09 -4.32", "Ru -1.34 -1.75 -4.28", "Ru -2.71 0.58 -4.37", "Ru 0.00 -4.09 -4.31", "Ru 1.32 -1.76 -4.30", "Ru -4.02 4.46 -2.28", "Ru -0.01 0.58 -4.31", "Ru -5.41 -2.57 -2.28", "Ru -1.35 4.47 -2.28", "Ru -5.43 2.15 -2.28", "Ru -4.10 -4.89 -2.29", "Ru -2.69 -7.19 -2.28"]}, "run_times": ["the ground state of a slab in VASP, in PBEsol and then RPBE and then r²SCAN (93 atoms): 5,586 s on 16 vCPUs (AMD EPYC).", "a core hole of a slab in VASP, in PBEsol and then RPBE and then r²SCAN, 11 runs (93 atoms): 2,065 to 6,578 s each on 16 vCPUs (AMD EPYC, Intel Xeon)."]}